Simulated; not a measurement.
{"formula": "MoO(PO4)", "space_group": "P4/n", "property": "band gap and magnetic moments under pressure", "method": {"name": "r²SCAN+U+rVV10 (U = 2.7 eV on Mo), from cells of slightly less and more volume with the shape and atoms relaxed, at 0 K", "program": "dft", "known_error": "In our tests of r²SCAN on nine mostly stiff crystals without moments, the gap's dE/d ln V was on average 1.0 eV from the measured one and its dE/dP 7 meV per GPa, though a soft crystal's error per GPa can be many times that, and those tests say nothing of a magnet's slopes."}, "notes": ["The remaining notes are on the crystal's structure and ground state.", "r²SCAN+U+rVV10 can choose the wrong magnetic order, or give one to a crystal that really has none.", "A U can give moments to a compound with one d electron that really has none, as it does the metal SrVO₃, and VO₂, whose ions really pair."], "caution": "Some of these results are doubtful; see the notes after them.", "structure": {"origin_choice": 2, "cell": {"a": 6.181, "c": 4.162}, "sites": [["Mo", "2c", 0.25, 0.25, 0.3081], ["P", "2a", 0.25, 0.75, 0], ["O", "2c", 0.25, 0.25, 0.7127], ["O", "8g", 0.0578, 0.6863, 0.788]], "relaxed_in": "r²SCAN+U+rVV10 (U = 2.7 eV on Mo)", "starting_structure": "a calculated one from the Materials Project"}, "values": {"gap_slope_with_pressure_meV_per_GPa": null, "gap_slope_with_log_volume_eV": null, "least_direct_gap_slope_with_log_volume_eV": 3.12, "log_moment_slope_with_log_volume": 0.06, "hydrostatic_bulk_modulus_GPa": 59.1}, "ground_state": {"method": "r²SCAN+U+rVV10", "program": "dft", "energy_above_hull_meV_per_atom": 0, "band_gap_eV": 2.05, "magnetic_order": "ferromagnetic", "kind_of_order_is_decided_in_this_method": false}, "notes_on_the_results": {"notes": ["With 2% less and more volume (steps of 0.02 in ln V), and the shape and atoms relaxed, in the same magnetic order, the pressure changes by +1.31 and −1.05 GPa, which is a bulk modulus of 59.1 GPa. Each 1% of volume changes a by 0.14% and c by 0.71%.", "The r²SCAN+U+rVV10 gap changes by −57 meV when squeezed and by +35 meV when stretched. Those make no single slope. The squeezed side alone gives a dE/d ln V of 2.83 eV and the stretched side 1.76, and neither counts as a result.", "The least direct gap changes by −66 meV when squeezed and by +58 meV when stretched, so its dE/d ln V is 3.12 eV and its dE/dP is −52.8 meV per GPa.", "The integral of the spin density's size, which is 0.18 μB per atom, changes by −0.13% when squeezed and by +0.12% when stretched, so d ln m/d ln V is 0.06. The net moment doesn't change.", "The remaining notes are on the crystal's structure and ground state.", "The magnetic order is undecided, since the lowest states are too close to rank with confidence.", "The gap depends on the order: in r²SCAN+U+rVV10 and on the same k-points, another state, with opposed spins and no net moment, has a gap that is 0.25 eV wider.", "The gap in r²SCAN+U+rVV10 may be too narrow, but a U on Mo or W can also open a gap in a crystal that is really a metal."]}, "run_times": {"this_property": ["r²SCAN+U+rVV10 relaxation in a fixed cell, 7 runs (14 atoms, 216 k-points, spin-polarised): from 12 s (2 steps) to 22 s (6 steps) on 16 vCPUs (AMD EPYC), summing to 2.0 min.", "r²SCAN+U+rVV10 single point with band energies, 3 runs (14 atoms, 216 k-points, spin-polarised): from 7 s (bands at 31 k-points) to 11 s (bands at 32 k-points) on 16 vCPUs (AMD EPYC), summing to 27 s.", "Together these used 39 vCPU-minutes."]}}